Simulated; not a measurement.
{"reaction": "SiHEt3 → SiEt3 + H", "what": "Loss of H from triethylsilane as a radical, in the gas", "ligands": {"Et": "ethyl"}, "about": "Each species is calculated as one uncharged molecule in vacuum, in its lowest form found, whatever its form in a real solid, liquid or vapour. Molecules are chosen to fill series, and some have never been made.", "series": ["Loss of H from MHEt3 as a radical, in the gas", "Loss of H from SiHZ3 as a radical, in the gas", "Loss of H from SiHₙEt₄₋ₙ as a radical, in the gas"], "method": {"program": "The DFT code, in Gaussian basis sets, with all electrons and scalar relativity (X2C).", "structures": "Shapes, conformers and spins were searched with the learned potential OrbMol-v2. The lowest few of each spin were then relaxed in PBE0-D3(BJ), which also gave the harmonic vibrations. That used x2c-TZVPPall on C and H, and the energies' basis on other atoms.", "energies": "Single points on those structures, each with a search for lower electronic states, in x2c-TZVPPall (quadruple zeta from K on) with added diffuse functions, and with no counterpoise correction. Open shells are unrestricted, and so is a singlet where that lowers it. Each species has the spin that is lowest in ωB97M-V, which is the main method. ωB97M(2) is a double hybrid.", "CCSD(T)": "On restricted Hartree–Fock orbitals, in x2c-TZVPPall, plus MP2's change on going to x2c-QZVPPall with added diffuse functions. Hf to Hg instead have cc-pwCVTZ-PP and cc-pwCVQZ-PP, with core potentials. The valence is correlated, with any shells just under it, and the rest is frozen. It isn't extrapolated to a complete basis.", "thermal_terms": "An ideal gas at 1 bar, of rigid rotors with PBE0-D3(BJ)'s unscaled harmonic vibrations. The entropy of modes under about 100 cm⁻¹ is damped by Grimme's formula. Only one conformer counts, so entropies and free energies of floppy molecules are rough. All the methods share these terms, and the spin–orbit shift.", "charges_and_bond_orders": "Intrinsic charges and spin populations come from the DFT code's own form of intrinsic atomic orbitals, and bond orders are Wiberg–Mayer indices in similar orbitals.", "spin_orbit_coupling": "Only degenerate radicals' first-order lowering is counted, from their PBE0 orbitals, or for a free atom from the DFT code's built-in PBE atom."}, "check_against_measurements": "On 36 measured main-group bond enthalpies (nearly all to H, halogens or alkyls, and none of them to Ga or In), ωB97M-V is off by a mean of 10 kJ/mol (3.1%), and passes the marks that were set beforehand. Its changes between like molecules are 18% off, and 40 of the 40 clear ones have the right sign. The other methods' mean errors are PBE0-D3(BJ) 4.7% on 39, r²SCAN-D4 5.4% on 39, ωB97M(2) 3.3%, CCSD(T) 3.3% on 38. Cases that the two ωB97M functionals were probably fitted to don't count for those.", "check_of_the_search": "Of 139 random reactions that were searched again, with 2.5 times the effort and other random starts, 0 of 263 species and 2 of 32 saddles came out over 4 kJ/mol lower. The largest fall in a barrier was 41 kJ/mol (13%). The reaction enthalpies moved by a mean of 0.1 kJ/mol (0.04%). That leaves out 1 whose repeat hadn't ended.", "products_less_reactants": {"enthalpy_at_298_K_kJ_per_mol": {"ωB97M-V": 398.8, "PBE0-D3(BJ)": 372.8, "r²SCAN-D4": 374.6, "ωB97M(2)": 395.7, "CCSD(T)": 393.2}, "agreement": "The 5 values agree on its sign. They span 26 kJ/mol, or 7% of ωB97M-V's.", "its_parts_kJ_per_mol": {"ωB97M-V electronic energy": 416.5, "spin–orbit shift": 0.0, "PBE0-D3(BJ) zero-point energy": -23.6, "heating to 298 K": 5.9}, "PBE0-D3(BJ)_entropy_at_298_K_J_per_mol_K": 119, "ωB97M-V_Gibbs_energy_at_1_bar_kJ_per_mol": {"298 K": 363, "500 K": 339, "700 K": 313}, "D3(BJ)_dispersion's_part_of_PBE0's_value_kJ_per_mol": 0.9}, "the_broken_bond_in_PBE0-D3(BJ)": {"ligand": "H", "distances_Å": {"Si–H": 1.497}, "bond_order": 0.92, "relaxed_force_constant_N_per_m": 266, "ligand's_intrinsic_charge_e": -0.15, "ligand's_Bader_charge_e": -0.69, "electronic_energy_to_part_the_unrelaxed_fragments_kJ_per_mol": 390, "their_relaxation_afterwards_kJ_per_mol": {"the rest": 0, "the ligand": 0}}, "ceilings_on_the_rate": {"method": "A rough ceiling, as no path was searched: the equilibrium constant, times the rate at which the two products would rejoin if every collision of hard spheres 5 Å across did so, and at most kT/h. A barrier to rejoining, a change of spin or the need to line up makes the real rate lower, perhaps by powers of ten. It's the forward rate alone, in the high-pressure limit, so a small molecule at a reactor's pressure can be far slower, and a surface far faster. The rates aren't checked against measurements, and an error of 10 kJ/mol changes one 8-fold at 300 °C. The methods share their entropies, whose error can be tenfold too, and isn't in the spread.", "200 °C": {"log10_of_the_rate_per_s": {"ωB97M-V": -27.2, "PBE0-D3(BJ)": -24.3, "r²SCAN-D4": -24.5, "ωB97M(2)": -26.8, "CCSD(T)": -26.6}, "spread_across_methods_in_powers_of_ten": 2.9, "in_ωB97M-V": {"set_by": "the products' parting", "ΔH_kJ_per_mol": 401, "log10_of_the_prefactor_of_exp(−ΔH/RT)_per_s": 17.1}}, "300 °C": {"log10_of_the_rate_per_s": {"ωB97M-V": -19.5, "PBE0-D3(BJ)": -17.1, "r²SCAN-D4": -17.3, "ωB97M(2)": -19.2, "CCSD(T)": -19.0}, "spread_across_methods_in_powers_of_ten": 2.4, "in_ωB97M-V": {"set_by": "the products' parting", "ΔH_kJ_per_mol": 402, "log10_of_the_prefactor_of_exp(−ΔH/RT)_per_s": 17.2}}, "400 °C": {"log10_of_the_rate_per_s": {"ωB97M-V": -14.1, "PBE0-D3(BJ)": -12.1, "r²SCAN-D4": -12.2, "ωB97M(2)": -13.8, "CCSD(T)": -13.6}, "spread_across_methods_in_powers_of_ten": 2.0, "in_ωB97M-V": {"set_by": "the products' parting", "ΔH_kJ_per_mol": 403, "log10_of_the_prefactor_of_exp(−ΔH/RT)_per_s": 17.2}}}, "species": [{"species": "SiHEt3", "name": "triethylsilane", "formula": "C6H16Si", "spin": "singlet", "starts_relaxed": {"by the learned potential": 32, "by DFT, until clearly higher": 3}, "in_PBE0-D3(BJ)": {"bonds_to_the_centre": [{"ligand": "H", "count": 1, "distances_Å": {"Si–H": 1.497}, "bond_order": 0.92, "relaxed_force_constant_N_per_m": 266, "ligand's_intrinsic_charge_e": -0.15}, {"ligand": "Et", "count": 3, "distances_Å": {"Si–C": 1.881}, "bond_order": 0.9, "relaxed_force_constant_N_per_m": 275, "ligand's_intrinsic_charge_e": -0.28}], "angles_degrees": {"C–Si–C": [110, 111], "C–Si–H": [108, 109]}, "centre's_charge_e": {"intrinsic": 0.98, "Bader": 2.78}, "dipole_moment_D": 0.61, "highest_filled_level_eV": -7.83, "orbital_gap_eV": 7.64, "zero_point_energy_kJ_per_mol": 539.5, "entropy_at_298_K_J_per_mol_K": 425, "strongest_harmonic_infrared_bands_[cm⁻¹,km/mol]": [[805, 87], [816, 132], [2157, 150], [3038, 126], [3109, 194]], "atoms_Å": "Si 0.000 0.000 0.000; H -1.104 0.374 -0.939; C -1.422 0.892 2.320; C -0.741 -0.323 1.698; H -1.865 0.659 3.291; H -0.716 1.711 2.473; H -2.221 1.272 1.678; H 0.054 -0.690 2.357; H -1.452 -1.150 1.604; C 1.495 -1.381 -2.014; C 0.839 -1.553 -0.648; H 1.946 -2.310 -2.370; H 0.771 -1.060 -2.766; H 2.285 -0.627 -1.985; H 1.580 -1.879 0.090; H 0.089 -2.351 -0.685; C 2.404 1.188 0.996; C 1.217 1.433 0.068; H 2.979 0.311 0.687; H 2.078 1.013 2.024; H 3.090 2.037 1.013; H 0.673 2.332 0.376; H 1.566 1.636 -0.950"}}, {"species": "SiEt3", "name": "triethylsilicon", "formula": "C6H15Si", "spin": "doublet", "⟨S²⟩_in_ωB97M-V": 0.751, "starts_relaxed": {"by the learned potential": 32, "by DFT, until clearly higher": 3}, "in_PBE0-D3(BJ)": {"bonds_to_the_centre": [{"ligand": "Et", "count": 3, "distances_Å": {"Si–C": 1.889}, "bond_order": 0.91, "relaxed_force_constant_N_per_m": 259, "ligand's_intrinsic_charge_e": -0.27}], "angles_degrees": {"C–Si–C": [110, 111]}, "centre's_charge_e": {"intrinsic": 0.8, "Bader": 2.06}, "centre's_intrinsic_spin_population": 0.89, "dipole_moment_D": 0.77, "highest_filled_level_eV": -5.15, "orbital_gap_eV": 3.63, "zero_point_energy_kJ_per_mol": 515.9, "entropy_at_298_K_J_per_mol_K": 429, "strongest_harmonic_infrared_bands_[cm⁻¹,km/mol]": [[719, 97], [1036, 60], [3039, 115], [3107, 89], [3114, 87]], "atoms_Å": "Si 0.000 0.000 0.000; C -1.116 -1.481 2.204; C -1.301 -0.231 1.350; H -1.893 -1.568 2.967; H -1.149 -2.386 1.595; H -0.153 -1.473 2.720; H -2.287 -0.235 0.877; H -1.279 0.666 1.983; C 0.742 1.981 -1.955; C -0.299 1.636 -0.895; H 0.523 2.934 -2.442; H 0.785 1.215 -2.732; H 1.742 2.059 -1.522; H -1.299 1.606 -1.338; H -0.337 2.425 -0.132; C 1.994 1.053 1.764; C 1.740 -0.050 0.735; H 1.300 0.983 2.605; H 3.006 0.999 2.171; H 1.871 2.046 1.325; H 1.898 -1.034 1.187; H 2.464 0.020 -0.082"}}, {"species": "H", "name": "hydrogen atom", "formula": "H", "smiles": "[H]", "spin": "doublet", "⟨S²⟩_in_ωB97M-V": 0.75}], "run_times": ["search over shapes, conformers and spins, with the learned potential OrbMol-v2, 2 runs (22 to 23 atoms): 56 to 73 s each on 4 vCPUs (AMD EPYC).", "PBE0-D3(BJ) relaxations and vibrations, in the DFT code, 2 runs (22 to 23 atoms): 107 to 154 s each on 8 vCPUs (AMD EPYC).", "single points in four functionals, with PBE0's charges and bond orders, in the DFT code, 2 runs (22 to 23 atoms): 82 to 84 s each on 8 vCPUs (AMD EPYC).", "PBE0-D3(BJ) relaxations and vibrations, in the DFT code (1 atoms): 4 s on 4 vCPUs (Intel Xeon).", "single points in four functionals, with PBE0's charges and bond orders, in the DFT code (1 atoms): 7 s on 4 vCPUs (Intel Xeon).", "CCSD(T) in a triple-zeta basis, and MP2 in a quadruple-zeta one, in the DFT code (23 atoms): 405 s on 16 vCPUs (AMD EPYC).", "CCSD(T) in a triple-zeta basis, and MP2 in a quadruple-zeta one, in the DFT code, in which at least one calculation stopped for want of memory (22 atoms): 118 s on 16 vCPUs (AMD EPYC).", "CCSD(T) in a triple-zeta basis, and MP2 in a quadruple-zeta one, in the DFT code (22 atoms): 848 s on 32 vCPUs (Intel Xeon).", "CCSD(T) in a triple-zeta basis, and MP2 in a quadruple-zeta one, in the DFT code (1 atoms): 2 s on 4 vCPUs (AMD EPYC).", "PBE0-D3(BJ) single points of the two unrelaxed fragments, in the DFT code (22 atoms): 11 s on 4 vCPUs (AMD EPYC)."]}